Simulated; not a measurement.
{"formula": "NaYRuH6", "space_group": "F-43m", "property": "point defect", "of": {"defect": "interstitial Y"}, "method": {"name": "r²SCAN supercell at one k-point, searched from several starting structures in PBEsol, corrected for its size, and set against HSE06's band edges", "program": "VASP 6.6.1, with our DFT code for the band edges and the permittivity, and pydefect 0.10.1 for the correction"}, "notes": ["This method has missed carriers that trap themselves on low-spin Co in its oxides, so it may miss one on Ru here, and a level near a band edge may in truth be deeper.", "The remaining notes are on the crystal's structure and ground state.", "The gap in r²SCAN is typically 20 to 30% too narrow, by our tests."], "caution": "Some of these results are doubtful; see the notes after them.", "structure": {"cell": {"a": 6.994}, "sites": [["Na", "4a", 0, 0, 0], ["Y", "4b", 0.5, 0.5, 0.5], ["Ru", "4c", 0.25, 0.25, 0.25], ["H", "24g", 0.0075, 0.25, 0.25]], "relaxed_in": "r²SCAN", "starting_structure": "a calculated one, made by putting other elements into a structure from the Materials Project or the Crystallography Open Database and relaxing it with the learned potential PET-OMat"}, "values": {"host_band_gap_eV": 3.95, "stable_charges": [3, 2, 1, 0], "further_charges_may_be_stable": true, "transition_levels": [{"charges": "+3/+2", "above_valence_band_eV": null, "below_conduction_band_eV": null}, {"charges": "+2/+1", "above_valence_band_eV": null, "below_conduction_band_eV": null}, {"charges": "+1/0", "above_valence_band_eV": null, "below_conduction_band_eV": null}], "formation_energy_with_fermi_level_at_valence_band_top_eV": {"+3": -6.65, "+2": null, "+1": null, "0": null}, "formation_energy_with_fermi_level_in_mid_gap_eV": -0.73, "growth_for_these_energies": {"favours_the_defect": "most", "chemical_potentials_from_elements_at_0_K_eV": {"Y": -0.92}, "in_equilibrium_with": ["elemental Na", "solid YH₂ from the Materials Project", "solid YRu₂ from the Materials Project"]}, "opposite_growth": {"chemical_potentials_from_elements_at_0_K_eV": {"Y": -1.1}, "in_equilibrium_with": ["H₂ gas at 1000 K and 1 bar", "elemental Na", "elemental Ru"], "adds_to_formation_energy_eV": 0.17}, "unpaired_electrons": {"+3": 0, "+2": 1, "+1": 2}}, "ground_state": {"method": "r²SCAN", "program": "our DFT code", "energy_above_hull_meV_per_atom": 0, "magnetic_order": "none"}, "notes_on_the_results": {"notes": ["Charges from +3 to −1 were calculated, in a supercell of 72 atoms whose images lie 9.9 Å apart. There, at one mean-value k-point, away from Γ, VASP relaxed 20 defect structures with PBEsol, and then, with r²SCAN, the best at each charge that the defect held. A relaxation stops, often at its first step in the second functional, once it is predicted to gain under 4 meV more in the first or 8 meV in the second, and that gain is counted. One that runs out of steps may have up to 50 meV left. The size correction (after Kumagai and Oba) uses a static permittivity of 11.8.", "Aligned by the mean electrostatic potential, HSE06's valence-band top lies 0.69 eV below r²SCAN's, and its conduction-band bottom 0.35 eV above r²SCAN's, whose gap is 2.90 eV with the supercell's settings. Unless it is said below, a deep level stays put while those edges move, so its depth changes by that edge's shift.", "The level (+1/0) isn't given: a further electron may well be held like the one before it, but this method can't show how deeply. It isn't known whether the defect can turn negative. At a charge of +2 and +1 the electron has a wide orbital made of the band's own states, so that electron's energy is counted from the conduction-band bottom, and moves with it from r²SCAN to HSE06. It isn't clear whether one of its orbitals shifts with a band edge from r²SCAN to HSE06, which leaves its level (+3/+2) unsettled.", "At a charge of +3, it has 12 H at 2.38 to 2.45 Å and 1 Ru at 2.89 Å, and one Na atom has moved 3.1 Å away from it. At a charge of +2, with one unpaired electron and 63% of the atoms' spin on four Ru and one Y, it has 12 H at 2.36 to 2.47 Å, and one Na atom has moved 3.1 Å away from it. At a charge of +1, with two unpaired electrons and 57% of the atoms' spin on four Ru and one Y, it has 12 H at 2.36 to 2.48 Å, and one Na atom has moved 3.1 Å away from it.", "From its element at 0 K, whatever else that would form, it costs 0.92 eV less.", "At a charge of +2 the defect can capture a hole from the valence-band top, which frees 3.37 eV. Its luminescence isn't settled, since its level (+3/+2) turns on whether one of its orbitals moves with a band edge, which is in doubt, so these numbers are only for information. The atoms then move, by 1.0 amu^½ Å in mass-weighted distance, and give 0.17 eV to phonons, so the emission peaks at 3.20 eV. Of that relaxation, 0.13 eV is the correction for the cell's size, mostly for the ions' polarisation beyond it. The motion and its forces are only those within the cell. They relax too little within the cell for the phonons' energy to be told from noise, but by a classical estimate the band is 0.22 eV wide at half its height at 300 K. As it came, that energy is 116 meV, for a Huang–Rhys factor of 1.5, which is only for information. The two states' parabolas cross 15.1 eV up, which is the classical barrier to capture without light. Any error in HSE06's gap passes into these energies.", "These further numbers aren't settled. By r²SCAN's own states, at +3, +2, +1, 0 and −1, (+1/0) lies 0.20 eV inside the conduction band. A carrier in a wide orbital is counted from its band edge there, and moves with it from r²SCAN to HSE06. The energy of so spread an electron depends on the cell. At its one k-point, the perfect crystal's lowest empty level lies 0.43 eV above the conduction-band bottom.", "These numbers aren't settled, and are only for information. With the Fermi level at the valence-band top, the formation energy came out at −3.28 eV at a charge of +2, 0.52 eV at +1 and 4.40 eV or less at 0. A bound isn't a run's energy, but that of the next charge with a weakly bound carrier added. Counted from the valence-band top, the runs put the level (+3/+2) at 3.37 eV and the level (+2/+1) at 3.80 eV.", "With the Fermi level at the valence-band top, the formation energy is 9.23 eV at a charge of −1. By these runs that charge is never stable, and in a larger cell the defect may not keep it.", "H₂ is taken as no richer than at 1000 K and 1 bar, and all else is at 0 K. With the Fermi level less than 2.22 eV above the valence-band top its energy is below zero, so it would form until it had pushed the Fermi level back.", "The size correction reaches 2.2 eV, so the energy at a charge of +3 is less sure. Each charge's spin was chosen at a k-point that splits degenerate levels, and in PBEsol unless another came close there, so a higher one may be the true one. Only its likeliest places were calculated, so a lower one may have been missed. At a charge of +3, +2 and +1 it has pushed one Na so far that it may have taken that atom's site, and left that atom as the interstitial. The two may then cost less apart. Only the nearest neighbours are listed, so longer bonds may be left out. Where Y has a partly filled d shell, its levels are less sure, since r²SCAN misplaces such a shell. In such a compound of Ru, HSE06's gap may be too wide as well as too narrow, and the levels' depths err with it. The edges' error also passes into the formation energies of charged states, and of those with a shallow or localised carrier."], "on_the_method": {"known_error": "This sort of defect wasn't checked systematically, but donors' levels deeper than 0.1 eV were 0.4 eV from measured ones on average, and anion vacancies' 0.6 eV; formation energies were 0.5 eV off for Schottky and Frenkel pairs, nearly all in halides, and a like calculation of neutral oxygen vacancies was 0.8 eV off."}}, "run_times": {"this_property": ["Our DFT code, r²SCAN single point (9 atoms, 5×5×5 k-mesh): 5 s on 4 vCPUs (Intel Xeon).", "Our DFT code, HSE06 single point with band energies (9 atoms, 5×5×5 k-mesh, bands at 3 k-points): 11 s on 16 vCPUs (Intel Xeon).", "Our DFT code, r²SCAN single point with band energies (9 atoms, 6×6×6 k-mesh, bands at 4 k-points): 8 s on 4 vCPUs (Intel Xeon).", "Our DFT code, r²SCAN DFPT Γ-point phonons, permittivity and Born charges with their ground state (9 atoms, 6×6×6 k-mesh, further k-points of its own for the field's response): 20 s on 16 vCPUs (Intel Xeon).", "pydefect, finite-size charge corrections, 22 runs: 1 to 4 s each on 4 vCPUs, summing to 48 s.", "Its runs, timed or not, include those on the perfect crystal, and any on an element, but not those behind its hull of competing phases."]}}